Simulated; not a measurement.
{"formula": "Sc3AuN", "space_group": "C2/c", "property": "optical response and colour of a metal", "method": {"name": "r²SCAN", "program": "dft", "known_error": "In our tests on 21 metals, its reflectance near 633 nm missed the measured one by 4 percentage points in the median, but by 19 to 28 in copper, TiN and AuAl₂, and in an earlier test by 38 in VN."}, "notes": ["The spectrum is that of independent particles, without local fields or spin–orbit coupling. The free electrons' damping isn't calculated, but taken as 0.1 eV. The transitions between bands are smeared by 0.1 eV, and their lifetimes, which would smooth peaks and dips, are left out.", "A reflectance is a flat surface's at normal incidence, and the colour is that of its mirror reflection in daylight. They and ε are means over polarisations. The film is free-standing and has that mean ε, and the sunlight is AM1.5G. The sphere is far smaller than the wavelength, and a value for a range is a mean over photon energy.", "r²SCAN puts the filled d bands of Au too high, so any transitions from them begin too low, in a true metal by some tenths of an eV.", "The lowest plasmon is taken as the first energy at which ε₁ rises through zero with an ε₂ under 2, or under 5 if that zero is sharp. The strongest peak of energy loss can lie far higher. Over 8 eV ε₁ often grazes zero, so the plasmon can be many eV wide, and another zero could have counted. Its energy hasn't been tested against measurement."], "values": {"unscreened_plasma_energy_of_free_electrons_eV": 2.86, "least_unscreened_plasma_energy_over_polarisations_eV": 2.72, "polarisation_of_plasmon_and_onset": "in the direction in which the crystal conducts best", "lowest_plasmon_eV": 13.09, "interband_onset_eV": null, "reflectance_percent": {"450 nm": 38, "550 nm": 39, "633 nm": 38, "650 nm": 38}, "permittivity_at_633_nm": {"ε1": 5.4, "ε2": 11}, "interband_ε2": {"0.5 eV": 23, "0.75 eV": 14, "1 eV": 15, "1.25 eV": 17, "1.5 eV": 13, "2 eV": 11, "3 eV": 9.3, "5 eV": 8.6}, "colour_CIELAB": {"L*": 68, "a*": 0, "b*": 0, "C*": 0}, "sunlight_absorbed_by_an_opaque_piece_percent": 57, "daylight_through_a_10_nm_film_percent": 37, "width_of_hyperbolic_range_eV": 0.0, "absorption_of_a_small_sphere_in_water_um2_per_um3": {"400 to 700 nm": 16, "700 to 1350 nm": 7.6}, "mean_interband_ε2_from_800_to_2500_nm": 15}, "structure": {"cell": {"a": 10.767, "b": 6.189, "c": 6.166, "beta": 124.95}, "sites": [["Sc", "4e", 0, 0.7121, 0.25], ["Sc", "8f", 0.2319, 0.042, 0.2738], ["Au", "4e", 0, 0.2549, 0.25], ["N", "4c", 0.25, 0.25, 0]], "relaxed_in": "r²SCAN", "starting_structure": "a calculated one from the Open Quantum Materials Database"}, "ground_state": {"method": "r²SCAN", "program": "dft", "energy_above_hull_meV_per_atom": 0, "magnetic_order": "none"}, "notes_on_the_results": {"notes": ["The free electrons' plasma energy is 2.86 eV (3.1 at 50° from c, 2.8 along b and 2.7 at 15° from a). The plasmon is given for light polarised in the direction in which the crystal conducts best. That polarisation's ε₁ first rises through zero at 0.86 eV, but with an ε₂ of 14 that is too damped to count as a plasmon. The lowest zero that is sharp, or has little loss, is the plasmon at 13.09 eV.", "Up to 8 eV, the mean ε₂ of the transitions between bands has a local peak of 9.2 at 4.9 eV. For light polarised in the direction in which the crystal conducts best, the ε₂ of the transitions between bands is already over 1 at 0.3 eV, the lowest energy that is looked at, so no onset is given. A clear window, in which it stays under 1 just above the plasmon, is looked for only where the plasmon lies under 5 eV.", "At 633 nm, depending on the polarisation, the reflectance runs from 35 to 40%, a contrast of 5 points.", "Between 0.5 and 5 eV, a small sphere of it in water absorbs with its most prominent peak at 4.32 eV, where its cross-section for each volume is 40 μm² per μm³ and ε is 1.8 + 6.9i for the polarisation that absorbs most. By 5 eV that cross-section has risen further, to 49. The sphere's plasmon needs ε₁ near −3.5 and a small ε₂.", "From 3.62 eV to 3.88 eV, ε₁ is negative for one polarisation and positive for another, and that is the widest of several such stretches. But to count as hyperbolic it has to be larger in size than ε₂ in both, and no such range is 0.05 eV wide. Within that stretch it comes nearest at 3.76 eV, where ε is −0.84 + 9.0i nearly perpendicular to the bc plane and 2.0 + 8.2i at 10° from c."]}, "run_times": {"this_property": ["r²SCAN single point with independent-particle optics (10 atoms, 7×7×7 k-mesh, 139 bands, k·p interpolation between the k-points): 2.6 min on 4 vCPUs (Intel Xeon)."]}}